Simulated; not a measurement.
{"formula": "YCu9Ag2", "space_group": "R-3m", "property": "orbital make-up of the electronic states", "method": {"name": "r²SCAN, with Löwdin's projections of the states", "program": "our DFT code", "known_error": "In our tests on 61 crystals, our DFT code and VASP agreed within 0.05 eV on a centre and 1 point on a share nine times in ten, but another choice of orbitals often changes a share by 10 to 60% of itself, and typically moves a centre by 0.1 eV, or by 0.3 for an early metal's d and 0.7 for a metal's p."}, "notes": ["Our DFT code projects the states on free atoms' orbitals, made orthogonal by Löwdin's method, and our own script averages over energy, so counts and shares are approximate.", "A shell's centre is the mean energy of the middle 80% of its filled states, over all its element's atoms, and its marks are the means around their 10% and 90% points. Its count includes its share of the bonds, so a formally empty shell has one too.", "Energies are from the Fermi level, and states are counted down to −12 eV, or −17 for Y 4d. A shell may have gaps between its marks, so its centre is a mean and needn't be a level. Weight in a distant band can pull a mark far out, and the centre too.", "Densities of states are of both spins, and are converged to about 5%, except beside narrow peaks and in dips. Those at the Fermi level are averaged over about 0.1 eV, so beside a steep edge they take in its tail.", "The d shell of Y is wide enough to take in part of the neighbours' states, so its weight in the filled states and at the Fermi level can be too high."], "caution": "Some of these results are doubtful; see the notes after them.", "values": {"filled_shells": {"Y 4d": {"electrons_per_atom": 2.3, "centre_eV": -2.96, "lower_mark_eV": -5.8, "upper_mark_eV": -0.2}, "Cu 3d": {"electrons_per_atom": 9.8, "centre_eV": -3.06, "lower_mark_eV": -4.5, "upper_mark_eV": -1.9}, "Ag 4d": {"electrons_per_atom": 9.9, "centre_eV": -4.85, "lower_mark_eV": -5.8, "upper_mark_eV": -3.1}}, "states_at_the_fermi_level_per_eV_per_atom": 0.4, "mean_states_per_eV_per_atom_in_ranges_from_the_fermi_level": {"−1.5 to 0 eV": 0.34, "−0.3 to 0 eV": 0.43, "0 to 0.3 eV": 0.33, "0 to 1.5 eV": 0.36}, "shares_at_the_fermi_level_percent": {"Cu 3d": 24, "Y 4d": 18, "Ag 4d": 2, "the rest": 56}, "states_at_the_fermi_level_per_eV_per_atom_of_its_element": {"Y 4d": 0.88, "Cu 3d": 0.13, "Ag 4d": 0.038}}, "structure": {"cell": {"a": 4.945, "c": 23.703}, "sites": [["Y", "3a", 0, 0, 0], ["Cu", "3b", 0, 0, 0.5], ["Cu", "6c", 0, 0, 0.3336], ["Cu", "18h", 0.1652, 0.8348, 0.2486], ["Ag", "6c", 0, 0, 0.145]], "relaxed_in": "r²SCAN", "starting_structure": "a calculated one from the Alexandria database"}, "ground_state": {"method": "r²SCAN", "program": "our DFT code", "energy_above_hull_meV_per_atom": 30, "magnetic_order": "none"}, "notes_on_the_results": {"notes": ["Within 1.5 eV of the Fermi level the density of states, per eV and atom and averaged over about 0.1 eV, is highest (0.58) at the lower end of that range. Within 1.5 eV of the Fermi level it is lowest (0.27) at −0.70 eV.", "The rest of the states lies in shells that aren't named, such as most elements' outer s, or in no orbital, as between the atoms. At the Fermi level it is so large that the named shells are a poor description. Most metals' empty p shells aren't projected on, so their neighbours' counts and shares take in part of that weight."]}, "run_times": {"this_property": ["Our DFT code, r²SCAN single point with density of states (12 atoms, 9×9×9 k-mesh, 16×16×16 k-mesh for the density of states): 28 s on 16 vCPUs (AMD EPYC)."]}}